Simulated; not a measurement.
{"formula": "Rb2RuF6", "space_group": "P-3m1", "property": "band gap", "method": {"name": "HSE06, without phonons or spin–orbit coupling", "program": "dft", "known_error": "In our one test on a magnet of a 4d or 5d metal HSE06's gap was about 2 eV wider than the measured one, and in 44 magnetic insulators of 3d metals it missed by 0.7 eV on average."}, "notes": ["Whether the gap is direct is judged in the zone of the magnetic cell, which is 4 times as large as the crystal's primitive cell and folds its bands.", "The remaining notes are on the crystal's structure and ground state.", "r²SCAN can choose the wrong magnetic order, or give one to a crystal that really has none."], "caution": "The crystal's structure or ground state is in some doubt; see the notes after the results.", "structure": {"cell": {"a": 5.929, "c": 4.787}, "sites": [["Rb", "2d", "1/3", "2/3", 0.2916], ["Ru", "1a", 0, 0, 0], ["F", "6i", 0.1561, 0.8439, 0.7757]], "relaxed_in": "r²SCAN", "starting_structure": "a calculated one, made by putting other elements into a structure from the Materials Project or the Crystallography Open Database and relaxing it with the learned potential PET-OMat"}, "values": {"band_gap_eV": 2.49, "gap_type": "indirect, but nearly direct", "least_direct_gap_eV": 2.5}, "ground_state": {"method": "r²SCAN", "program": "dft", "energy_above_hull_meV_per_atom": 0, "band_gap_eV": 0.67, "magnetic_order": "antiferromagnetic", "kind_of_order_is_decided_in_this_method": false}, "notes_on_the_results": {"notes": ["The remaining notes are on the crystal's structure and ground state.", "The magnetic order is undecided, since the lowest states are too close to rank with confidence.", "The gap depends on the order: in r²SCAN and on the same k-points, another state, with a net moment of 2.0 μB per formula unit, has a gap that is 0.10 eV narrower.", "In its magnetic order, a distortion strains the crystal by up to 1.2% and shifts atoms by up to 0.04 Å, which is averaged out in the structure that is given.", "The ground state leaves out spin–orbit coupling, which is strong on Ru, and can change or remove the moments, and with them the order and any gap."]}, "run_times": {"this_property": ["HSE06 single point with band energies (36 atoms, 12 k-points, bands at 6 k-points, spin-polarised): 75 s on 32 vCPUs (Intel Xeon)."]}}